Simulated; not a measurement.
{"formula": "LaPd2Si2", "space_group": "I4/mmm", "property": "surface energy and work function", "of": {"face": "(1 0 3)", "termination": "Pd, with Si at 0.30 Å beneath it as cut"}, "method": {"name": "r²SCAN on a slab", "program": "dft", "known_error": "In our r²SCAN tests, work functions were 0.2 eV too low on average and up to 0.7 (37 faces of 16 crystals), and five elements' mean surface energies within 21% of measurement; compounds' are untested."}, "notes": ["The surface stress is rough: in our test on one face of a metal, it went from 0.8 to 1.9 N/m with the mesh and the thickness.", "The slab is bare and stoichiometric. A learned potential (PET-OMat) chose its cut and starting positions, from which r²SCAN relaxed it. A reconstruction may have been missed, and no other thickness was tried."], "values": {"surface_energy_J_per_m2": 1.18, "work_function_eV": 3.71, "tensile_surface_stress_averaged_over_directions_N_per_m": 0.8, "outer_atoms_move_out_from_slab_middle_A": {"Pd": -0.32}}, "structure": {"cell": {"a": 4.293, "c": 9.927}, "sites": [["La", "2a", 0, 0, 0], ["Pd", "4d", 0, 0.5, 0.25], ["Si", "4e", 0, 0, 0.3786]], "relaxed_in": "r²SCAN", "starting_structure": "a calculated one from the Materials Project", "slab": {"atoms": 30, "thickness_A": 15.7, "surface_cell": {"a": 4.29, "b": 8.41, "gamma": 104.8}}}, "ground_state": {"method": "r²SCAN", "program": "dft", "energy_above_hull_meV_per_atom": 0, "magnetic_order": "none"}, "notes_on_the_results": {"notes": ["The cut breaks 17.2 La–Pd (3.28 Å), 11.5 La–Si (3.27 Å), 5.7 Pd–Pd (3.04 Å), 5.7 Pd–Si (2.50 Å) and 2.9 Si–Si (2.41 Å) bonds per nm², for the two new faces together."]}, "run_times": {"this_property": ["The learned potential PET-OMat, first guess at the structure, which DFT may not use (5 atoms): 10 s on 4 vCPUs (AMD EPYC).", "The learned potential PET-OMat, screening and relaxations of candidate slabs, 4 runs (at most 112 atoms): from 26 s (1 face) to 2.0 min (13 faces) on 16 vCPUs, summing to 3.8 min.", "r²SCAN relaxation in a fixed cell, 5 runs (cell with vacuum): from 14 s (15 atoms, 81 k-points, 5 steps) to 67 s (40 atoms, 35 k-points, 5 steps) on 16 vCPUs (AMD EPYC), summing to 3.5 min.", "r²SCAN single point, 6 runs: from 32 s (10 atoms, 1,274 k-points) to 72 s (40 atoms, 70 k-points, cell with vacuum) on 16 vCPUs (AMD EPYC), summing to 5.2 min.", "r²SCAN single point, 4 runs: from 46 s (5 atoms, 2,873 k-points) to 61 s (5 atoms, 2,275 k-points) on 4 vCPUs (AMD EPYC), summing to 3.5 min.", "Together these used 3.5 vCPU-hours.", "These runs were for 5 cuts of its faces together."]}}